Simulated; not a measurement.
{"formula": "AgCuZnGeTe4", "space_group": "I-4", "property": "lattice thermal conductivity", "of": {"temperature_K": 300}, "method": {"name": "the phonons' Boltzmann equation with three-phonon, four-phonon and isotope scattering but none by electrons, and wave-like tunnelling between branches, on forces from r²SCAN+rVV10", "program": "The DFT code, phono3py 4.13 and FourPhonon 1.3, with our own scripts for the force constants", "known_error": "In our test of r²SCAN near 300 K on 44 crystals that are bonded in three dimensions, it lay typically 13% above single crystals' measured values and 50% above polycrystals', and one in ten was off by a factor of 2. None of those was a metal or a magnet, or held hydrogen."}, "notes": ["Ag and Cu are ordered here on sites with like surroundings, over which a real sample may mix them at random. The conductivity is the ordered model's. Scattering by disorder is left out, so the disordered alloy's may be several times lower, above all where it mixes unlike masses.", "The conductivity is a mean over directions, for the perfect lattice as it is at 0 K, whether or not that survives to this temperature.", "The force constants were fitted to the forces in 178 randomly displaced supercells, without the long-range forces of Born charges, which need a gap.", "The strongest bonds set the cubic forces' share, which says little of a loosely held atom.", "The carriers' medians are weighted by the heat that each mode carries, and that of the free path needn't be the product of the other two. These medians follow whichever modes still carry the heat, so more scattering can raise them.", "Branches are counted from the lowest at each wavevector.", "The phonons' mesh has 1,210 wavevectors, and a listed mode's share of the heat is that of all its equivalent wavevectors together. The modes nearest Γ also stand for the longer waves that the mesh misses, so their shares, and those of the lowest frequencies, depend on the mesh. The four-phonon rates are sampled at random, so the lifetime and share of a mode that is scattered mostly that way can be far off.", "Tunnelling between branches is in the conductivity, and is left out of the shares of the heat and of the medians.", "The grains' walls are taken to scatter every phonon. The values by axis within one grain have the bulk crystal's tunnelling.", "The heat capacity and the diffusivity too are the vibrations' alone.", "The supercells' electrons are smeared by 0.2 eV, which weakens any anomaly that comes from the Fermi surface.", "Wavevectors q are in the reciprocal axes of the conventional cell.", "The values leave out spin–orbit coupling.", "The remaining notes are on the crystal's structure and ground state.", "r²SCAN+rVV10 puts Cu's and Ag's filled d levels too high, so such a compound's gap is typically 0.6 to 1.1 eV too narrow, and can close."], "caution": "Some of these results are doubtful; see the notes after them.", "values": {"conductivity_W_per_m_K": 3.2, "conductivity_by_axis_W_per_m_K": {"a": 3.5, "b": 3.5, "c": 2.8}, "isotopically_pure_conductivity_W_per_m_K": 3.3, "conductivity_in_100_nm_grains_W_per_m_K": 1.8, "conductivity_by_axis_within_one_100_nm_grain_W_per_m_K": {"a": 2.0, "b": 2.0, "c": 1.4}, "frequency_below_which_heat_is_carried_in_100_nm_grains_cm-1": {"50%": 39, "90%": 87}, "percent_of_heat_by_the_lowest_three_branches_in_100_nm_grains": 52, "lattice_thermal_diffusivity_mm2_per_s": 2.3, "isochoric_heat_capacity_MJ_per_m3_K": 1.41, "heat_carriers": {"median_free_path_nm": 81, "median_speed_km_per_s": 1.8, "median_lifetime_ps": 44, "percent_of_heat_capacity_that_carries_half_the_heat": 0.63}, "frequency_below_which_heat_is_carried_cm-1": {"50%": 27, "90%": 76}, "percent_of_heat_by_frequency_cm-1": {"0 to 10": 2, "10 to 20": 33, "20 to 30": 23, "30 to 40": 12, "40 to 50": 6, "50 to 60": 7, "60 to 70": 5, "70 to 80": 4, "80 to 90": 3, "90 to 100": 2, "over 100": 3}, "percent_of_heat_by_branch": {"1": 23, "2": 24, "3": 24, "4": 3, "5": 4, "6": 4, "7 to 24": 17}, "modes_that_carry_the_most_heat": [{"branch": 3, "at": "q = (1/11, 0, 0)", "equivalent_wavevectors": 4, "frequency_cm-1": 17, "speed_km_per_s": 3.4, "lifetime_ps": 170, "percent_of_heat": 6.7}, {"branch": 3, "at": "q = (1/11, 0, 1/5)", "equivalent_wavevectors": 8, "frequency_cm-1": 27, "speed_km_per_s": 3.5, "lifetime_ps": 61, "percent_of_heat": 4.6}, {"branch": 3, "at": "q = (0, 0, 1/5)", "equivalent_wavevectors": 2, "frequency_cm-1": 19, "speed_km_per_s": 3.4, "lifetime_ps": 170, "percent_of_heat": 3.7}, {"branch": 2, "at": "q = (1/11, 0, 0)", "equivalent_wavevectors": 4, "frequency_cm-1": 11, "speed_km_per_s": 2.0, "lifetime_ps": 250, "percent_of_heat": 3.5}, {"branch": 3, "at": "q = (1/11, 1/11, 0)", "equivalent_wavevectors": 4, "frequency_cm-1": 26, "speed_km_per_s": 3.5, "lifetime_ps": 72, "percent_of_heat": 2.6}, {"branch": 2, "at": "q = (1/11, 0, 1/5)", "equivalent_wavevectors": 8, "frequency_cm-1": 15, "speed_km_per_s": 1.9, "lifetime_ps": 91, "percent_of_heat": 2.2}, {"branch": 1, "at": "q = (1/11, 0, 0)", "equivalent_wavevectors": 4, "frequency_cm-1": 10, "speed_km_per_s": 2.0, "lifetime_ps": 160, "percent_of_heat": 2.1}, {"branch": 2, "at": "q = (1/11, 1/11, 0)", "equivalent_wavevectors": 4, "frequency_cm-1": 15, "speed_km_per_s": 2.1, "lifetime_ps": 150, "percent_of_heat": 1.9}], "heat_capacity_weighted_anharmonic_linewidth_percent_of_frequency": 2.1, "cubic_forces_at_classical_thermal_displacements_percent_of_harmonic": 23, "four_phonon_percent_of_heat_carrying_phonons_scattering": 19, "tunnelling_percent_of_conductivity": 3}, "structure": {"cell": {"a": 6.098, "c": 12.204}, "sites": [["Ag", "2a", 0, 0, 0], ["Cu", "2b", 0, 0, 0.5], ["Zn", "2c", 0, 0.5, 0.25], ["Ge", "2d", 0, 0.5, 0.75], ["Te", "8g", 0.2345, 0.2393, 0.6236]], "relaxed_in": "r²SCAN+rVV10", "starting_structure": "a calculated one from the Open Quantum Materials Database"}, "ground_state": {"method": "r²SCAN+rVV10", "program": "dft", "energy_above_hull_meV_per_atom": 25, "magnetic_order": "none"}, "notes_on_the_results": {"notes": ["In r²SCAN+rVV10 the crystal has no gap, or one of under 0.1 eV. Heat that electrons carry, which is most of a good metal's, is left out, and so is their scattering of phonons. In our test, InAs, InSb and black phosphorus, whose calculated gaps are under 0.1 eV, came within 13% of their measured conductivities. Cu, TiC and θ-TaN came within 15% of the lattice's part in published calculations that have that scattering, but W was 4 times as high. Al was about 2 to 3.5 times as high as published even without it. TiN, HfN, TaC and NbC, which were checked for their high values, were 4 to 9 times as high as published lattice parts.", "The conductivity would be 24% higher without four-phonon scattering, and 1% lower in the relaxation-time approximation.", "Our own correction for the longest sound waves, which phono3py's mesh samples poorly, gives 14% of the conductivity.", "Tunnelling isn't calculated again for the mean values without four-phonon scattering, with one isotope of each element and in grains, but is held at 0.08 W/(m K).", "By the fitted force constants, the lowest optical mode at Γ is 40 cm⁻¹, moving the atoms mostly perpendicular to c, with 50% of its kinetic energy on Te, 27% on Ag and 13% on Zn; and the lowest mode of the waves that double the cell, at q = (1/2, 1/2, 0), is 29 cm⁻¹, moving the atoms mostly perpendicular to c, with 50% of its kinetic energy on Te, 38% on Ag and 12% on Cu. Under 40 cm⁻¹ the fit can be off by tens of cm⁻¹, and can hide a weak instability.", "A separate calculation of its harmonic spectrum, by frozen waves, found no imaginary mode at its own wavevectors."]}, "run_times": {"this_property": ["Drawing of randomly displaced supercells: 1 s on 4 vCPUs (AMD EPYC).", "r²SCAN+rVV10 single point, 182 runs: from 17 s (32 atoms, 16 k-points) to 80 s (40 atoms, 60 k-points) on 16 vCPUs (AMD EPYC), summing to 98 min.", "phono3py and FourPhonon, phonon Boltzmann transport with three-phonon scattering and randomly sampled four-phonon processes, after a fit of force constants to given forces (8 atoms, 1,210 three-phonon q-points): 4.3 min on 16 vCPUs (AMD EPYC).", "Together these used 27 vCPU-hours."]}}